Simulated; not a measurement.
{"formula": "Ca6N3H2Br", "space_group": "P-3m1", "property": "electric field gradients and quadrupole couplings", "method": {"name": "r²SCAN", "program": "dft", "known_error": "In our tests on 74 crystals, 83 quadrupole couplings of various elements lay typically 10% from the measured ones, and within 25% four times in five, though small ones can be far off."}, "notes": ["The gradients are for atoms at rest. Vzz is the tensor's principal value of largest size. A coupling is the size of eQVzz/h, for the isotope's tabulated quadrupole moment Q (Stone, IAEA, INDC(NDS)-0833, 2021). A site's number counts its element's sites in the structure's order.", "Our tests had no ²H, and no ¹⁴N in a molecule. Where water or a CH₃, NH₃ or NH₄ group turns, a measured coupling is an average, and can be far smaller.", "The remaining notes are on the crystal's structure and ground state.", "The gap in r²SCAN is typically 20 to 30% too narrow, by our tests."], "values": {"sites": {"Ca1": {"Vzz_1e21_V_per_m2": 2.72, "asymmetry": 0.0, "isotope": "43Ca", "quadrupole_coupling_size_MHz": 2.69, "highest_NQR_line_MHz": 0.576}, "Ca2": {"Vzz_1e21_V_per_m2": 2.73, "asymmetry": 0.0, "isotope": "43Ca", "quadrupole_coupling_size_MHz": 2.7, "highest_NQR_line_MHz": 0.578}, "Ca3": {"Vzz_1e21_V_per_m2": 1.67, "asymmetry": 0.0, "isotope": "43Ca", "quadrupole_coupling_size_MHz": 1.64, "highest_NQR_line_MHz": 0.352}, "N1": {"Vzz_1e21_V_per_m2": 1.65, "asymmetry": 0.0, "isotope": "14N", "quadrupole_coupling_size_MHz": 0.814, "highest_NQR_line_MHz": 0.61}, "N2": {"Vzz_1e21_V_per_m2": 1.45, "asymmetry": 0.0, "isotope": "14N", "quadrupole_coupling_size_MHz": 0.718, "highest_NQR_line_MHz": 0.539}, "H": {"Vzz_1e21_V_per_m2": 0.014, "asymmetry": 0.0, "isotope": "2H", "quadrupole_coupling_size_MHz": 0.001, "highest_NQR_line_MHz": 0.0007}, "Br": {"Vzz_1e21_V_per_m2": 12.1, "asymmetry": 0.0, "Vzz_axis": "along c", "isotope": "79Br", "quadrupole_coupling_size_MHz": 90.7, "highest_NQR_line_MHz": 45.3}}}, "structure": {"cell": {"a": 3.611, "c": 18.502}, "sites": [["Ca", "2c", 0, 0, 0.2459], ["Ca", "2d", "1/3", "2/3", 0.0664], ["Ca", "2d", "1/3", "2/3", 0.6212], ["N", "1a", 0, 0, 0], ["N", "2d", "1/3", "2/3", 0.3124], ["H", "2d", "1/3", "2/3", 0.8438], ["Br", "1b", 0, 0, 0.5]], "relaxed_in": "r²SCAN", "starting_structure": "a calculated one, made by putting other elements into a structure from the Materials Project or the Crystallography Open Database and relaxing it with the learned potential PET-OMat"}, "ground_state": {"method": "r²SCAN", "program": "dft", "energy_above_hull_meV_per_atom": 6, "magnetic_order": "none"}, "notes_on_the_results": {"notes": ["By Löwdin's projections, Br's p orbital along the axis of Vzz holds 1.77 electrons, and the two across it 1.85 each on average. These counts move charge from anions to cations, so they compare only between sites with like neighbours, and to about 0.03 electron. In our tests an imbalance of under 0.2 electron followed the gradient poorly."]}, "run_times": {"this_property": ["r²SCAN single point with electric field gradients (12 atoms, 200 k-points): 8 s on 4 vCPUs (Intel Xeon).", "r²SCAN single point (12 atoms, 200 k-points): 12 s on 4 vCPUs (Intel Xeon).", "Together these used 80 vCPU-seconds."]}}